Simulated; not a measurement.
{"subject": "A step of wet etching: the Si–Si bond of SiH(SiH₃)₂–SiH₃, attacked in water by HF, with 3 further water molecules", "context": "The cluster is a free molecule that stands for one site of silicon, with no lattice to hold it. The etchant is met in dilute HF. Clusters and etchants are crossed systematically, so this needn't be a workable etch, and one step's rate isn't a film's etch rate.", "cluster_smiles": "[SiH3][SiH:1]([SiH3])[SiH3:2]", "etchant_smiles": "[FH:3]", "numbered_atoms": "1 is the centre, 2 leaves it, and 3 or an atom like it attacks. Protons on N, O, S and halogens are free to move, so the names are of the starting forms.", "total_charge": 0, "method": {"search": "A learned potential (OrbMol-v2), with a correction for the solvent that we fitted to DFT, searched at random for the complexes, intermediates and saddles, with protons passing directly or by way of the other molecules. It kept only paths on which the named etchant breaks the named bond, though a water may bind the centre too, and which leave the cluster's other bonds whole. So an attack by another of the molecules, on another bond or on a capping group may be faster. Most of that search ran on a quicker network that we taught to copy the potential, which then refined the lowest. All structures are closed shells, so no path by way of radicals, or of the solid's own electrons and holes, was searched.", "structures_and_vibrations": "B3LYP-D4 in PySCF, in a C-PCM continuum of water with SMD's radii (but at least 2 Å for metals), then converged the lowest candidates, followed each saddle downhill to both its ends by relaxations in short steps, and gave the vibrations, by differences of its forces. Its basis is def2-SVP on H to F, and def2-TZVP on heavier atoms without the main groups' f functions, with diffuse functions on N, chalcogens and halogens. Every structure, vibration and energy here is from DFT or beyond. ", "energies": "Final energies are single points by PySCF, in the def2-TZVPD basis with density fitting, in SMD's continuum of water at 25 °C, with SMD18's radii for Br and I and at least 2 Å for each metal. Elements past Kr have def2's scalar-relativistic core potentials, and there is no other relativity, no spin–orbit coupling and no counterpoise correction. The second continuum is C-PCM, with 1.2 times the van der Waals radii (1.32 Å for H, and at least 2.4 Å for metals) and no surface tensions. The values in a vacuum are on the same structures. There most ions with two or more negative charges don't bind their last electrons, which only the basis holds in. CCSD(T) is a composite estimate of its basis limit in a vacuum, with ωB97M-V's solvation energy added: Hartree–Fock in quadruple zeta, MP2's correlation extrapolated from triple and quadruple zeta (both by PySCF), and Psi4's DLPNO-CCSD(T) less its local MP2 in triple zeta, with its normal cut-offs, but for a tight one on pairs and looser ones on triples. The bases are jun-cc-pV(n+d)Z for H, B to F and Al to Cl, cc-pwCVnZ for the d block, and aug-cc-pwCVnZ less its highest diffuse shell for the heavier p block, with core potentials from Cu on. The d block's outer cores and the heavier p block's d shells are correlated, and other cores are frozen. On 14 small reactions of ours, the local approximation was 0.014 eV (0.6% of their mean size) from canonical CCSD(T) on average, and at most 0.04 eV (3%), and bound every complex a little too weakly.", "charges_and_bond_orders": "Charges, Wiberg's bond orders (both in intrinsic atomic orbitals) and frontier levels are ωB97M-V's in SMD. Atoms are numbered by their lines in that point's own structure, and angles are in degrees.", "free_energies": "A free energy adds to each method's energy the zero-point and thermal terms of a rigid rotor and harmonic oscillator, with Grimme's free-rotor entropy for soft modes, at 1 mol/L. Each state is the lowest arrangement that was found for it, with no symmetry number or entropy of conformers, so values are for one bond. Changes of conformer and of hydrogen bonds, the moves of protons away from an intermediate's centre or within the reactants' and products' complexes, and a metal's uptake of water are all taken to be fast.", "barriers_and_rates": "The barrier is the largest rise in free energy along the path, from the separate reactants, their complex, or any intermediate that is reached before that rise's top. B3LYP-D4, with estimated thermal terms, judges which minima off the path are so reached. But where such a minimum seemed deep enough to raise the barrier, and its way in lay within about 30 kJ/mol of that top, ωB97M-V at 25 °C settles it for all methods. Every method's barrier is along the path that is lowest by ωB97M-V, which needn't be its own lowest. Rates are Eyring's, with no tunnelling or recrossing. The continuum is that of pure water at 25 °C at every temperature, which is a rough stand-in for a hot or concentrated bath, and its own entropy is counted in the energy. Bringing molecules together costs a gas's entropy here, so a barrier from the separate reactants probably grows too fast with temperature, by roughly 15 kJ/mol in 100 K, and these rates give no reliable activation energy."}, "known_errors": "These calculations missed their check against measurements, in every method. On 31 measured rates of molecules in water, ωB97M-V's barriers are 13 kJ/mol (17%) off on average, which is over a hundredfold in rate. It orders 49 of 53 clearly different pairs of molecules' rates rightly, but its differences are about as far off as the measured ones are large. Against 19 etch rates of Si, Ge and their compounds, each taken as one site's barrier, it's 27 kJ/mol (30%) off, and orders only 16 of 21 clear pairs rightly, so it doesn't predict selectivities. Its 22 activation energies are 30 kJ/mol (51%) too low on average. No molecule tested an oxidation, fluoride's attack on Si, or any bond of Si or Ge but Si–O, and nothing tested HfO₂, ZrO₂, a low-k film or any III–V compound but AlN. For Si–Si and Si–H bonds, ωB97M-V's barriers are 4 kJ/mol (5%) off on average against five etch rates of silicon, in baths with no oxidant. In our own tests, three new searches in place of the one, with an earlier and less thorough way of following them up, moved 102 barriers by 4 kJ/mol (6%) on average, 13 of them by over 10, and by at most 26. Converging and vibrating the structures again in a triple-zeta basis on every atom moved 21 smaller cases' barriers by 1.2 kJ/mol (1.4%) on average, and by at most 4. The forces leave out the grid's response. Adding it, on a finer grid, moved 34 structures' free energies by 0.3 kJ/mol on average (0.4% of a typical barrier), and by at most 3.", "separate_reactants": {"about": "The zero of every level is the cluster alone at 1 mol/L, and the etchant together with its waters at 1 mol/L, each in the continuum.", "cluster": {"centre": "Si2", "centre's_charge": -0.0, "centre's_neighbours": [{"atoms": "Si2–Si4", "group": "SiH₃, which leaves", "length_ang": 2.346, "bond_order": 1.0, "charge": 0.41}, {"atoms": "Si2–Si1", "group": "SiH₃", "length_ang": 2.346, "bond_order": 1.0, "charge": 0.41, "angle_from_the_leaving_atom": 110}, {"atoms": "Si2–Si3", "group": "SiH₃", "length_ang": 2.346, "bond_order": 1.0, "charge": 0.41, "angle_from_the_leaving_atom": 110}, {"atoms": "Si2–H8", "group": "H", "length_ang": 1.491, "bond_order": 0.96, "charge": -0.09, "angle_from_the_leaving_atom": 109}], "highest_filled_eV": -9.767, "lowest_empty_eV": 1.078}, "etchant_with_its_waters": {"molecules": "HF + 3 H₂O", "highest_filled_eV": -11.694}}, "mechanism": "direct: no adduct of the new group was found to lie on the path", "lowest_path_found": [{"point": "the reactants' complex", "molecules": "Si₄H₁₀ + HF + 3 H₂O", "free_energy_at_25_C_kJ_per_mol": {"ωB97M-V": 31.8, "PBE0-D3(BJ)": 31.0, "r²SCAN-D4": 31.5, "LC-ωPBE-D3(BJ)": 30.4, "CCSD(T)": 34.5, "ωB97M-V in C-PCM": 38.4}, "energy_without_thermal_terms_by_ωB97M-V_kJ_per_mol": -18.6, "centre": "Si2", "centre's_charge": -0.01, "centre's_neighbours": [{"atoms": "Si2–Si4", "group": "SiH₃, which leaves", "length_ang": 2.346, "bond_order": 1.0, "charge": 0.41}, {"atoms": "Si2–Si1", "group": "SiH₃", "length_ang": 2.346, "bond_order": 1.0, "charge": 0.42, "angle_from_the_leaving_atom": 109}, {"atoms": "Si2–Si3", "group": "SiH₃", "length_ang": 2.346, "bond_order": 1.0, "charge": 0.41, "angle_from_the_leaving_atom": 110}, {"atoms": "Si2–H12", "group": "H", "length_ang": 1.487, "bond_order": 0.96, "charge": -0.09, "angle_from_the_leaving_atom": 110}]}, {"point": "saddle 1", "what": "Between the two ends of its descents, Si2–F5 forms, Si2–Si4 breaks, H20 moves from O6 to O8, H21 moves from F5 to O6 and H25 moves from O8 to Si4.", "unstable_mode_per_cm": "578i", "that_mode_mostly_changes": ["Si4–H25", "O8–H25"], "free_energy_at_25_C_kJ_per_mol": {"ωB97M-V": 119.2, "PBE0-D3(BJ)": 125.9, "r²SCAN-D4": 120.8, "LC-ωPBE-D3(BJ)": 132.0, "CCSD(T)": 135.5, "ωB97M-V in C-PCM": 129.0}, "energy_without_thermal_terms_by_ωB97M-V_kJ_per_mol": 80.9, "centre": "Si2", "centre's_charge": 0.69, "centre's_neighbours": [{"atoms": "Si2–Si4", "group": "SiH₃, which leaves", "length_ang": 3.469, "bond_order": 0.1, "charge": -0.1}, {"atoms": "Si2–Si1", "group": "SiH₃", "length_ang": 2.353, "bond_order": 0.97, "charge": 0.36, "angle_from_the_leaving_atom": 74}, {"atoms": "Si2–Si3", "group": "SiH₃", "length_ang": 2.358, "bond_order": 0.97, "charge": 0.37, "angle_from_the_leaving_atom": 77}, {"atoms": "Si2–F5", "group": "F", "length_ang": 1.666, "bond_order": 0.56, "charge": -0.61, "hydrogen_bonds_accepted": 0, "angle_from_the_leaving_atom": 178}, {"atoms": "Si2–H12", "group": "H", "length_ang": 1.48, "bond_order": 0.92, "charge": -0.14, "angle_from_the_leaving_atom": 78}], "other_changing_bonds": [{"atoms": "Si4–H25", "length_ang": 1.988, "bond_order": 0.38}, {"atoms": "O6–H20", "length_ang": 1.626, "bond_order": 0.14}, {"atoms": "O8–H25", "length_ang": 1.134, "bond_order": 0.51}]}, {"point": "the products' complex", "molecules": "Si₃H₇F + SiH₄ + 3 H₂O", "free_energy_at_25_C_kJ_per_mol": {"ωB97M-V": -40.8, "PBE0-D3(BJ)": -7.0, "r²SCAN-D4": -19.2, "LC-ωPBE-D3(BJ)": -24.2, "CCSD(T)": -30.1, "ωB97M-V in C-PCM": -39.2}, "energy_without_thermal_terms_by_ωB97M-V_kJ_per_mol": -80.4, "centre": "Si2", "centre's_charge": 0.71, "centre's_neighbours": [{"atoms": "Si2–Si4", "group": "SiH₄, which leaves", "length_ang": 4.083, "bond_order": 0, "charge": 0.58}, {"atoms": "Si2–Si1", "group": "SiH₃", "length_ang": 2.347, "bond_order": 0.97, "charge": 0.37}, {"atoms": "Si2–Si3", "group": "SiH₃", "length_ang": 2.348, "bond_order": 0.97, "charge": 0.36}, {"atoms": "Si2–F5", "group": "F", "length_ang": 1.672, "bond_order": 0.54, "charge": -0.61, "hydrogen_bonds_accepted": 0}, {"atoms": "Si2–H12", "group": "H", "length_ang": 1.482, "bond_order": 0.92, "charge": -0.14}]}], "barrier": {"at_25_C_kJ_per_mol": {"ωB97M-V": 119.2, "PBE0-D3(BJ)": 125.9, "r²SCAN-D4": 120.8, "LC-ωPBE-D3(BJ)": 132.0, "CCSD(T)": 135.5, "ωB97M-V in C-PCM": 129.0}, "range_over_the_methods_kJ_per_mol": 16.3, "that_range_as_percent_of_ωB97M-V's_barrier": 14, "by_ωB97M-V_it_runs": "from the separate reactants to saddle 1", "its_parts_by_ωB97M-V_kJ_per_mol": {"energy_in_a_vacuum": 124.2, "the_continuum": -43.3, "zero_point_energy": -7.8, "thermal_enthalpy": 4.0, "minus_T_times_entropy": 42.1}, "the_same_rise_by_the_structures'_B3LYP-D4_kJ_per_mol": 138.3}, "rates": [{"celsius": 25, "barrier_by_ωB97M-V_kJ_per_mol": 119.2, "log10_of_the_rate_per_second_with_1_mol_per_L_of_etchant": {"ωB97M-V": -8.1, "PBE0-D3(BJ)": -9.3, "r²SCAN-D4": -8.4, "LC-ωPBE-D3(BJ)": -10.3, "CCSD(T)": -10.9, "ωB97M-V in C-PCM": -9.8}, "log10_of_the_dilute_rate_constant_from_the_separate_reactants_by_ωB97M-V_L_per_mol_s": -8.1}, {"celsius": 80, "barrier_by_ωB97M-V_kJ_per_mol": 127.7, "log10_of_the_rate_per_second_with_1_mol_per_L_of_etchant": {"ωB97M-V": -6.0, "PBE0-D3(BJ)": -7.0, "r²SCAN-D4": -6.3, "LC-ωPBE-D3(BJ)": -7.9, "CCSD(T)": -8.4, "ωB97M-V in C-PCM": -7.5}}], "another_path": {"mechanism": "associative: the centre takes a new group, and the bond breaks afterwards", "points": ["the reactants' complex", {"point": "saddle 2", "what": "Between the two ends of its descents, Si2–F5 forms and H19 moves from F5 to O8.", "unstable_mode_per_cm": "59i", "that_mode_mostly_changes": ["F5–H19"], "free_energy_at_25_C_kJ_per_mol": {"ωB97M-V": 100.5, "PBE0-D3(BJ)": 102.4, "r²SCAN-D4": 101.1, "LC-ωPBE-D3(BJ)": 108.2, "CCSD(T)": 117.6, "ωB97M-V in C-PCM": 120.8}, "energy_without_thermal_terms_by_ωB97M-V_kJ_per_mol": 49.5, "centre": "Si2", "centre's_charge": 0.42, "centre's_neighbours": [{"atoms": "Si2–Si4", "group": "SiH₃, which leaves", "length_ang": 2.345, "bond_order": 0.96, "charge": 0.33}, {"atoms": "Si2–Si1", "group": "SiH₃", "length_ang": 2.339, "bond_order": 0.96, "charge": 0.35, "angle_from_the_leaving_atom": 117}, {"atoms": "Si2–Si3", "group": "SiH₃", "length_ang": 2.508, "bond_order": 0.75, "charge": 0.15, "angle_from_the_leaving_atom": 88}, {"atoms": "Si2–F5", "group": "F", "length_ang": 1.801, "bond_order": 0.33, "charge": -0.71, "hydrogen_bonds_accepted": 0, "angle_from_the_leaving_atom": 94}, {"atoms": "Si2–H12", "group": "H", "length_ang": 1.504, "bond_order": 0.86, "charge": -0.18, "angle_from_the_leaving_atom": 121}], "other_changing_bonds": [{"atoms": "F5–H19", "length_ang": 2.468, "bond_order": 0}], "other_imaginary_modes_counted_as_real_per_cm": ["33i"]}, {"point": "intermediate 1", "what": "an adduct", "molecules": "Si₄H₁₀F⁻ + H₃O⁺ + 2 H₂O", "free_energy_at_25_C_kJ_per_mol": {"ωB97M-V": 87.3, "PBE0-D3(BJ)": 84.5, "r²SCAN-D4": 82.0, "LC-ωPBE-D3(BJ)": 91.1, "CCSD(T)": 102.2, "ωB97M-V in C-PCM": 104.5}, "energy_without_thermal_terms_by_ωB97M-V_kJ_per_mol": 40.0, "centre": "Si2", "centre's_charge": 0.4, "centre's_neighbours": [{"atoms": "Si2–Si4", "group": "SiH₃, which leaves", "length_ang": 2.339, "bond_order": 0.96, "charge": 0.37}, {"atoms": "Si2–Si1", "group": "SiH₃", "length_ang": 2.341, "bond_order": 0.96, "charge": 0.37, "angle_from_the_leaving_atom": 119}, {"atoms": "Si2–Si3", "group": "SiH₃", "length_ang": 2.345, "bond_order": 0.96, "charge": 0.36, "angle_from_the_leaving_atom": 118}, {"atoms": "Si2–F5", "group": "F", "length_ang": 1.772, "bond_order": 0.36, "charge": -0.69, "hydrogen_bonds_accepted": 0, "angle_from_the_leaving_atom": 98}, {"atoms": "Si2–H12", "group": "H", "length_ang": 1.666, "bond_order": 0.54, "charge": -0.32, "angle_from_the_leaving_atom": 81}]}, {"point": "saddle 3", "what": "Between the two ends of its descents, Si2–Si4 breaks and H23 moves from O7 to Si4.", "unstable_mode_per_cm": "304i", "that_mode_mostly_changes": ["Si4–H23", "O7–H23"], "free_energy_at_25_C_kJ_per_mol": {"ωB97M-V": 119.9, "PBE0-D3(BJ)": 125.5, "r²SCAN-D4": 120.7, "LC-ωPBE-D3(BJ)": 132.5, "CCSD(T)": 136.1, "ωB97M-V in C-PCM": 128.8}, "energy_without_thermal_terms_by_ωB97M-V_kJ_per_mol": 81.7, "centre": "Si2", "centre's_charge": 0.67, "centre's_neighbours": [{"atoms": "Si2–Si4", "group": "SiH₃, which leaves", "length_ang": 3.287, "bond_order": 0.14, "charge": -0.1}, {"atoms": "Si2–Si1", "group": "SiH₃", "length_ang": 2.356, "bond_order": 0.97, "charge": 0.37, "angle_from_the_leaving_atom": 91}, {"atoms": "Si2–Si3", "group": "SiH₃", "length_ang": 2.352, "bond_order": 0.97, "charge": 0.37, "angle_from_the_leaving_atom": 81}, {"atoms": "Si2–F5", "group": "F", "length_ang": 1.673, "bond_order": 0.54, "charge": -0.62, "hydrogen_bonds_accepted": 0, "angle_from_the_leaving_atom": 161}, {"atoms": "Si2–H12", "group": "H", "length_ang": 1.484, "bond_order": 0.91, "charge": -0.14, "angle_from_the_leaving_atom": 60}], "other_changing_bonds": [{"atoms": "Si4–H23", "length_ang": 2.005, "bond_order": 0.36}, {"atoms": "O7–H23", "length_ang": 1.115, "bond_order": 0.52}]}, "the products' complex"], "barrier_at_25_C_kJ_per_mol": {"ωB97M-V": 119.9, "PBE0-D3(BJ)": 125.5, "r²SCAN-D4": 120.7, "LC-ωPBE-D3(BJ)": 132.5, "CCSD(T)": 136.1, "ωB97M-V in C-PCM": 128.8}}, "net_reaction": {"about": "That bond's reaction with the neutral reagent, between separate molecules in the continuum with no explicit water, each at 1 mol/L but for water, which is pure. Against eight measured equilibria, ωB97M-V's net reactions are 28 kJ/mol (109%) too favourable for the four in which HF replaces a borate's OH, and 6 (47%) off on average for the rest. Against the NBS tables (Wagman et al., J. Phys. Chem. Ref. Data 11, Suppl. 2, 1982), ωB97M-V in SMD hydrates a lone HF 14 kJ/mol (43%) too weakly, and a water 4 kJ/mol (16%) too strongly, which by itself makes the side with HF too high.", "smiles": "F + [SiH3][SiH]([SiH3])[SiH3] >> F[SiH]([SiH3])[SiH3] + [SiH4]", "free_energy_at_25_C_kJ_per_mol": {"ωB97M-V": -92.4, "PBE0-D3(BJ)": -68.5, "r²SCAN-D4": -85.0, "LC-ωPBE-D3(BJ)": -76.4, "CCSD(T)": -84.6, "ωB97M-V in C-PCM": -93.7}, "energy_without_thermal_terms_by_ωB97M-V_kJ_per_mol": -83.6}, "starts_in_the_search": 8574, "series": ["Si–SiH₃, with H or SiH₃ on the centre, in which what changes is the number of SiH₃ groups on the centre", "SiH–SiH₃, with SiH₃ or GeH₃ on the centre, in which what changes is the number of GeH₃ groups on the centre", "MH with three M′H₃ groups, one of which leaves, in which what changes is the elements M and M′", "SiH–SiH₃, with SiH₃ or OSiH₃ on the centre, in which what changes is the number of OSiH₃ groups on the centre", "SiH(SiH₃)₂–SiH₃ with each etchant"], "structures_ang": {"the separate cluster": ["Si -0.854 -2.035 -0.219", "Si -0.554 0.232 0.304", "Si -0.176 1.452 -1.663", "Si 1.281 0.477 1.745", "H 0.366 -2.557 -0.890", "H -1.093 -2.835 1.012", "H -2.010 -2.222 -1.136", "H -1.780 0.748 0.977", "H 1.048 0.942 -2.337", "H 0.017 2.896 -1.365", "H -1.322 1.314 -2.602", "H 1.491 1.907 2.096", "H 1.077 -0.292 3.001", "H 2.510 -0.028 1.078"], "the reactants' complex": ["Si -0.096 3.531 0.394", "Si -0.393 1.213 0.182", "Si -2.083 0.777 -1.385", "Si -0.996 0.308 2.260", "F 3.207 -1.179 -0.605", "O 1.142 -1.669 -2.439", "O 1.815 -1.930 1.225", "O -0.204 -2.777 -0.307", "H 0.966 3.844 1.387", "H -1.363 4.161 0.849", "H 0.287 4.138 -0.909", "H 0.880 0.603 -0.286", "H -3.333 1.474 -0.984", "H -2.364 -0.682 -1.464", "H -1.691 1.254 -2.738", "H 0.112 0.438 3.243", "H -1.359 -1.128 2.139", "H -2.177 1.043 2.787", "H 1.922 -1.394 -1.916", "H 0.142 -2.359 -1.134", "H 0.789 -0.847 -2.811", "H 2.198 -2.683 1.702", "H 2.655 -1.499 0.193", "H 1.004 -2.283 0.758", "H -1.060 -2.354 -0.141"], "saddle 1": ["Si 0.115 -2.031 0.182", "Si -1.577 -0.721 -0.797", "Si -3.518 -0.340 0.487", "Si -0.381 1.117 1.891", "F -2.123 -1.642 -2.073", "O 1.273 0.392 -2.880", "O 3.693 0.399 0.418", "O 1.512 1.519 -0.511", "H 1.475 -1.539 -0.152", "H -0.028 -2.105 1.657", "H -0.010 -3.417 -0.353", "H -1.105 0.515 -1.461", "H -4.691 -0.612 -0.392", "H -3.594 -1.259 1.650", "H -3.616 1.063 0.962", "H -1.438 0.190 2.434", "H -1.001 2.458 2.214", "H 0.652 1.002 2.991", "H 3.461 -0.522 0.625", "H 1.359 1.096 -1.416", "H 0.483 0.665 -3.375", "H 3.981 0.778 1.264", "H 2.021 0.645 -3.445", "H 2.363 1.112 -0.145", "H 0.694 1.238 0.224"], "the products' complex": ["Si -2.551 0.730 -0.025", "Si -0.544 -0.480 0.104", "Si 1.392 0.757 0.589", "Si -1.121 0.454 4.037", "F -0.739 -1.484 1.426", "O 1.724 -0.188 -3.467", "O -0.282 0.957 -2.040", "O 2.389 -2.372 -1.923", "H -2.274 2.190 -0.036", "H -3.306 0.382 -1.258", "H -3.424 0.436 1.144", "H -0.370 -1.462 -0.992", "H 2.450 0.521 -0.427", "H 1.941 0.383 1.921", "H 1.078 2.209 0.612", "H -0.931 1.256 2.804", "H -2.335 -0.385 3.907", "H -1.287 1.381 5.186", "H 2.806 -3.112 -2.392", "H 0.068 -0.400 4.267", "H 0.449 0.575 -2.593", "H 1.426 -0.506 -4.333", "H 1.970 -1.002 -2.965", "H 1.576 -2.748 -1.548", "H -0.104 1.908 -1.998"], "saddle 2": ["Si 1.109 2.780 1.893", "Si 0.265 1.058 0.553", "Si 2.593 0.403 -0.111", "Si 0.049 -1.056 1.545", "F -1.471 1.486 0.772", "O 0.146 -1.777 -2.469", "O -3.382 -1.671 -0.309", "O -1.896 -0.390 -1.907", "H 0.114 3.534 2.713", "H 1.823 3.792 1.060", "H 2.117 2.219 2.838", "H 0.067 1.255 -0.925", "H 2.516 -0.610 -1.231", "H 3.425 1.497 -0.724", "H 3.539 -0.248 0.860", "H 0.505 -2.144 0.632", "H -1.328 -1.435 1.989", "H 0.922 -1.124 2.752", "H -1.556 0.406 -1.446", "H 0.939 -1.403 -2.042", "H 0.342 -1.768 -3.421", "H -4.256 -1.255 -0.231", "H -3.019 -1.672 0.593", "H -2.501 -0.908 -1.235", "H -1.062 -0.969 -2.149"], "intermediate 1": ["Si 0.052 -2.733 -0.735", "Si 0.236 -0.585 -1.648", "Si -1.445 0.988 -1.199", "Si 2.357 0.218 -2.224", "F -0.308 -1.000 -3.282", "O -1.867 -0.861 2.618", "O 0.388 0.279 2.141", "O 0.007 2.824 2.210", "H -0.895 -2.728 0.418", "H -0.414 -3.809 -1.661", "H 1.370 -3.175 -0.194", "H 0.785 -0.206 -0.121", "H -2.366 1.292 -2.332", "H -2.303 0.536 -0.064", "H -0.844 2.287 -0.772", "H 2.513 1.626 -1.756", "H 2.702 0.211 -3.677", "H 3.413 -0.578 -1.532", "H -0.513 -0.170 2.349", "H -1.805 -1.775 2.292", "H -2.526 -0.442 2.039", "H 0.597 0.052 1.153", "H 0.252 1.296 2.180", "H 0.795 3.318 2.488", "H -0.182 3.136 1.308"], "saddle 3": ["Si 0.023 2.411 -1.151", "Si 1.333 0.638 -1.984", "Si 2.605 -0.697 -0.523", "Si -0.978 -1.556 -1.176", "F 2.498 1.469 -2.850", "O 0.451 -1.316 3.155", "O -0.453 0.262 1.280", "O -2.863 1.135 1.778", "H 0.064 3.496 -2.172", "H -1.396 2.053 -0.915", "H 0.605 2.951 0.104", "H 0.648 -0.138 -3.047", "H 4.036 -0.290 -0.639", "H 2.206 -0.532 0.894", "H 2.512 -2.133 -0.890", "H -0.146 -2.560 -1.934", "H -1.901 -1.051 -2.259", "H -1.914 -2.483 -0.427", "H -3.535 0.434 1.756", "H 1.362 -1.546 2.910", "H -0.019 -2.166 3.184", "H -0.133 -0.357 2.016", "H -0.499 -0.331 0.337", "H -3.111 1.737 1.058", "H -1.394 0.570 1.493"]}, "run_times": ["search by a learned potential (OrbMol-v2) plus a model of solvation (25 atoms): 648 s on 32 vCPUs (AMD EPYC).", "convergence of saddles, with the descents to their ends, by B3LYP-D4 in C-PCM water, in PySCF, 6 runs (25 atoms): 316 to 1,568 s each on 8 vCPUs (AMD EPYC, Intel Xeon).", "relaxation of the lowest candidates by B3LYP-D4 in C-PCM water, in PySCF, 3 runs (25 atoms): 328 to 411 s each on 8 vCPUs (AMD EPYC, Intel Xeon).", "vibrations by B3LYP-D4 in C-PCM water, in PySCF, 8 runs (14 to 25 atoms): 98 to 663 s each on 16 vCPUs (AMD EPYC, Intel Xeon).", "search by a learned potential (OrbMol-v2) plus a model of solvation, 3 runs (11 to 14 atoms): 21 to 238 s each on 16 vCPUs (AMD EPYC).", "relaxation of the lowest candidates by B3LYP-D4 in C-PCM water, in PySCF, 5 runs (2 to 14 atoms): 12 to 117 s each on 4 vCPUs (AMD EPYC).", "vibrations by B3LYP-D4 in C-PCM water, in PySCF, 4 runs (2 to 11 atoms): 7 to 182 s each on 4 vCPUs (AMD EPYC).", "search by a learned potential (OrbMol-v2) plus a model of solvation, 2 runs (2 to 5 atoms): 11 to 16 s each on 4 vCPUs (AMD EPYC).", "def2-TZVPD single points in PySCF, in four functionals in SMD water, and in ωB97M-V also in C-PCM and a vacuum, 11 runs (2 to 25 atoms): 11 to 700 s each on 4 vCPUs (AMD EPYC, Intel Xeon)."]}